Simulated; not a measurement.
{"formula": "Mg3Au4Al2", "space_group": "C2/m", "property": "Mössbauer parameters", "of": {"nucleus": "197Au"}, "method": {"name": "r²SCAN", "program": "dft", "known_error": "Those of linear gold(I) were 11 to 38% too small, and those of square-planar gold(III) up to 1.9 mm/s off, most of all where the measured one is near zero."}, "notes": ["Spin–orbit coupling is left out, which can move the gradients at and beside Au. In our tests it moved some heavy elements' by next to nothing, and Bi's in Bi₂Se₃ by over half.", "The line was fitted to shifts from −1.47 to +2.45 mm/s, so one outside that range may be further off."], "structure": {"cell": {"a": 10.406, "b": 4.38, "c": 8.394, "beta": 123.01}, "sites": [["Mg", "2a", 0, 0, 0], ["Mg", "4i", 0.3506, 0, 0.3118], ["Au", "4i", 0.0647, 0, 0.3882], ["Au", "4i", 0.2902, 0, 0.9297], ["Al", "4i", 0.3538, 0, 0.6818]], "relaxed_in": "r²SCAN", "starting_structure": "a calculated one from the Alexandria database"}, "values": {"sites": {"Au1": {"isomer_shift_mm_per_s": null, "quadrupole_splitting_mm_per_s": 2.16, "Vzz_1e21_V_per_m2": 19.8, "asymmetry": 0.43, "Vzz_axis": "towards a neighbouring Al"}, "Au2": {"isomer_shift_mm_per_s": null, "quadrupole_splitting_mm_per_s": 2.18, "Vzz_1e21_V_per_m2": 20.2, "asymmetry": 0.31, "Vzz_axis": "at 82° to its shortest bond (to Al)"}}}, "ground_state": {"method": "r²SCAN", "program": "dft", "energy_above_hull_meV_per_atom": 70, "magnetic_order": "none"}, "notes_on_the_results": {"notes": ["The parameters are for atoms at rest. Velocities are for the γ ray of 77.3 keV. The splitting has the sign of eQVzz, for the ground level's tabulated quadrupole moment Q of +547 mb (Stone, IAEA, INDC(NDS)-0833, 2021). A site's number counts its element's sites in the structure's order.", "At Au1 the isomer shift comes out as +5.16 mm/s.", "At Au2 the isomer shift comes out as +4.58 mm/s.", "By Löwdin's projections in the DFT code, Au1's d orbitals hold 9.68 electrons, and dxy + dx²−y² − (dxz + dyz)/2 − dz² is −0.01, with z along the axis of Vzz; Au2's d orbitals hold 9.74 electrons, and dxy + dx²−y² − (dxz + dyz)/2 − dz² is −0.04, with z along the axis of Vzz. These counts move charge from anions to cations, so they compare only between sites with like neighbours, and to about 0.03 electron. A positive imbalance makes Vzz more positive, but uneven p orbitals, which aren't counted, often outweigh it.", "The isomer shift is against a source in Pt, from the density at the nucleus by a straight line that is fitted to the measured shifts of 12 sites. It misses those by nearly a fifth of their range, so the shift isn't given as a value."]}, "run_times": {"this_property": ["r²SCAN single point with electric field gradients (9 atoms, 2,560 k-points): 74 s on 16 vCPUs (Intel Xeon).", "r²SCAN single point with electric field gradients on a coarser k-mesh as a check (9 atoms, 1,176 k-points): 80 s on 4 vCPUs (Intel Xeon).", "r²SCAN single point (9 atoms, 576 k-points): 11 s on 16 vCPUs (AMD EPYC).", "Together these used 28 vCPU-minutes."]}}